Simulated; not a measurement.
{"formula": "Ba3LaS4", "space_group": "P2/c", "property": "Seebeck coefficient against doping and temperature", "of": {"carriers": "electrons"}, "method": {"name": "Boltzmann equation at a constant relaxation time, on r²SCAN's bands with spin–orbit coupling and without rVV10", "program": "The DFT code and BoltzTraP2 26.3.1", "known_error": "In our tests on six undoped semimetals at 300 K, it had the wrong sign in four, and missed the measured coefficients by 9 to 177 μV/K. In later tests with the DFT code on ScAs and WSi₂, whose bands overlap by over 1 eV, it had the right signs, and missed their small coefficients by up to 7 μV/K. Our only test on a doped crystal whose bands overlap by over 0.1 eV in r²SCAN was Cu₃SbSe₄, which is really a semiconductor, and there it missed measured coefficients by up to 340 μV/K."}, "notes": ["Each mass is that of one parabolic band with as many electrons and the same conductivity or Seebeck coefficient. Those are of the electrons alone, and count the undoped crystal's own among them.", "The values without an axis are for grains of all orientations side by side. In so low a symmetry the axes are the conductivity's principal ones, which are found anew at each doping and temperature.", "While one sign of carrier conducts, the coefficient depends on how the relaxation time changes with energy, and not on its length. The second set of values has scattering in proportion to the density of states, which in doped crystals missed measurements by more, nearly always falling short, and sometimes had the wrong sign. Among undoped semimetals it had the measured sign in CoSi, NbP, NbAs, TaAs and ScAs, but on r²SCAN's bands not in Fe₂VAl.", "Doping only moves the Fermi level in the static crystal's bands, which is crude at 10²¹ per cm³. Phonon drag and polarons are left out, and whether the crystal can be so doped or so heated isn't calculated."], "caution": "Some of these results are doubtful; see the notes after them.", "values": {"seebeck_coefficient_microvolt_per_K": null}, "structure": {"cell": {"a": 7.665, "b": 8.827, "c": 7.601, "beta": 109.54}, "sites": [["Ba", "2e", 0, 0.1236, 0.25], ["Ba", "2e", 0, 0.6241, 0.25], ["Ba", "2f", 0.5, 0.376, 0.25], ["La", "2f", 0.5, 0.8767, 0.25], ["S", "4g", 0.2599, 0.361, 0.5128], ["S", "4g", 0.271, 0.1153, 0.9983]], "relaxed_in": "r²SCAN+rVV10", "starting_structure": "a calculated one from the Alexandria database"}, "ground_state": {"method": "r²SCAN+rVV10", "program": "dft", "energy_above_hull_meV_per_atom": 30, "magnetic_order": "none"}, "notes_on_the_results": {"notes": ["The interpolation misses further points by about 16 meV, which is more than our check allows. So the figures are only a guide, and aren't counted as this crystal's values.", "The undoped crystal's own electrons and holes change the coefficient by 10 μV/K or more up to 10²¹ per cm³ at 300 K, up to 10²¹ at 600 K and up to 10²¹ at 900 K, and the second set's often at heavier doping and lower temperature too. Those values hang on the overlap, and on giving electrons and holes the same relaxation time. r²SCAN can close a real gap.", "The bands have an overlap of 1.22 eV, against an overlap of 1.20 eV without spin–orbit coupling. A narrow gap or an overlap can change much with the method, and these results with it. r²SCAN puts empty f bands too low and filled ones too high, so these results would be unreliable if the narrow f bands of La lay near a band edge, which this calculation doesn't tell.", "Within 0.3 eV of their bottom, the conduction bands have minima at the zone-boundary point k = (0.5, 0, −0.5) (one valley). Here k is in the reciprocal axes of the conventional cell. Valleys with a barrier of under 15 meV between them count as one.", "BoltzTraP2 interpolated the bands from 704 k-points that symmetry leaves distinct, and misses further points in and around the overlap by about 16 meV.", "If the real crystal has a gap, even HSE06 may leave it too narrow or closed, since the structure was relaxed without one, which can move the bonds that set it.", "The undoped values hang on the overlap, and the coefficient above all on the assumption that electrons and holes have the same relaxation time.", "The highest power factor is sought among the dopings of 10¹⁷ to 10²¹ per cm³ that give the coefficient the carriers' own sign, and leave the Fermi level within 0.5 eV of the overlap. At 300, 600 and 900 K it is still rising at one of those limits. At 300, 600 and 900 K its coefficient is under 100 μV/K in size, so the carriers' own conduction of heat would leave a poor thermoelectric."]}, "run_times": {"this_property": ["r²SCAN single point (16 atoms, 3×3×3 k-mesh): 20 s on 4 vCPUs (Intel Xeon).", "r²SCAN single point (16 atoms, 192 k-points): 8 s on 16 vCPUs (AMD EPYC).", "r²SCAN single point with band energies (16 atoms, 5×5×5 k-mesh, bands at 158 k-points): 35 s on 16 vCPUs (Intel Xeon).", "r²SCAN+SOC single point with band energies, 6 runs (16 atoms, 120 k-points): from 52 s (bands at 132 k-points) to 3.4 min (bands at 182 k-points) on 16 vCPUs, summing to 12 min.", "BoltzTraP2, band interpolation and Boltzmann transport (16 atoms, 20 bands, 704 irreducible k-points): 15 s on 4 vCPUs (AMD EPYC).", "BoltzTraP2, band interpolation and search for valleys (16 atoms, 20 bands, 704 irreducible k-points): 11 s on 4 vCPUs (AMD EPYC).", "Together these used 3.4 vCPU-hours."]}}